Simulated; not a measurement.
{"formula": "Sc2TeSe2", "space_group": "Immm", "property": "point defect", "of": {"defect": "Mn on Sc's site"}, "method": {"name": "HSE06 supercell at one k-point, with the atoms held where r²SCAN+rVV10 left them after a search in PBEsol, and corrected for its size", "program": "VASP 6.6.1, with our DFT code for the band gap and the permittivities, and pydefect 0.10.1 for the correction", "known_error": "Twelve levels of V to Ni in five semiconductors, none an oxide or halide, lay 0.2 eV too near the valence band on average and up to 0.75."}, "notes": ["Charges from +4 to −2 were calculated, in a supercell of 50 atoms whose images lie 11.4 Å apart. There, at one mean-value k-point, away from Γ, VASP relaxed 41 defect structures with PBEsol, and then, with r²SCAN+rVV10, the best at each charge that the defect held. A relaxation stops, often at its first step in the second functional, once it is predicted to gain under 4 meV more in the first or 8 meV in the second, and that gain is counted. One that runs out of steps may have up to 50 meV left. The size correction (after Kumagai and Oba) uses a static permittivity of 17 to 25 by axis.", "Where Mn has a partly filled d or f shell, its levels are less sure, since its structures and spins come from semilocal functionals, and a hybrid too can misplace such a shell.", "Only the nearest neighbours are listed, so longer bonds may be left out.", "The remaining notes are on the crystal's structure and ground state.", "Without spin–orbit coupling, a narrow gap in r²SCAN+rVV10 of a compound of Sb, Te, Hg or Tl can be too wide as well as too narrow.", "With spin–orbit coupling a gap in r²SCAN+rVV10 is usually too narrow, so it needn't be nearer the real one than the gap without."], "structure": {"cell": {"a": 3.96, "b": 5.354, "c": 12.522}, "sites": [["Sc", "4i", 0, 0, 0.1687], ["Te", "2b", 0, 0.5, 0.5], ["Se", "4j", 0.5, 0, 0.3142]], "relaxed_in": "r²SCAN+rVV10", "starting_structure": "a calculated one, made by putting other elements into a structure from the Materials Project or the Crystallography Open Database and relaxing it with the learned potential PET-OMat"}, "values": {"host_band_gap_eV": 1.34, "stable_charges": [0, -1], "transition_levels": [{"charges": "0/-1", "above_valence_band_eV": 0.04, "below_conduction_band_eV": 1.3}]}, "ground_state": {"method": "r²SCAN+rVV10", "program": "our DFT code", "energy_above_hull_meV_per_atom": 33, "magnetic_order": "none"}, "notes_on_the_results": {"notes": ["VASP then ran HSE06 on six of the defect's structures and on the perfect cell, with the atoms held. Those are the states that were stable in r²SCAN or might become so, with any other spin that lay lowest in PBEsol but that neither of the two could hold, and the hybrid hasn't tested any other charge. The valence-band top is the perfect cell's highest level, moved by r²SCAN's step from its k-point to the true top, and the gap of 1.3 eV is HSE06's by our DFT code. These values leave out spin–orbit coupling, which narrows the ground state's gap by 0.15 eV.", "As the Fermi level rises through the gap, the defect's charge goes from 0 to −1. (0/−1) lies 0.04 eV above the valence-band top and 1.30 eV below the conduction-band bottom. No positive state was found to be stable in the gap (though the crossing (+1/0) lies only 0.47 eV inside the valence band).", "Counting from the valence-band top, the study from r²SCAN+rVV10's energies, in the same gap, has (0/−1) at 0.23 eV.", "At a charge of 0, with four unpaired electrons and 89% of the atoms' spin on one Mn, it has 4 Se at 2.57 to 2.73 Å and 2 Te at 2.77 Å, where Sc had 4 Se at 2.69 Å and 2 Te at 2.90 Å. At a charge of −1, with five unpaired electrons and 96% of the atoms' spin on one Mn, it has 4 Se at 2.69 Å and 2 Te at 2.93 Å, where Sc had 4 Se at 2.69 Å and 2 Te at 2.90 Å.", "In HSE06 some of the charge is in a band at a charge of +4, +2 and −2, so those are left out."]}, "run_times": {"this_property": ["Our DFT code, r²SCAN single point, 2 runs (5 atoms): 7 s (72 k-points) and 12 s (320 k-points) on 4 vCPUs (AMD EPYC).", "Our DFT code, r²SCAN single point with band energies, 2 runs (5 atoms, 72 k-points): 8 s (bands at 28 k-points) and 10 s (bands at 78 k-points) on 4 vCPUs (AMD EPYC).", "Our DFT code, HSE06 single point with band energies (5 atoms, 135 k-points, bands at 6 k-points): 76 s on 16 vCPUs (AMD EPYC).", "Our DFT code, r²SCAN single point with band energies (5 atoms, 144 k-points, bands at 4 k-points): 7 s on 4 vCPUs (AMD EPYC).", "Our DFT code, r²SCAN DFPT Γ-point phonons, permittivity and Born charges with their ground state (5 atoms, 135 k-points, further k-points of its own for the field's response): 27 s on 16 vCPUs (AMD EPYC).", "pydefect, finite-size charge corrections, 47 runs: 2 to 4 s each on 4 vCPUs, summing to 1.9 min.", "Its runs, timed or not, include those on the perfect crystal, and the semilocal search for the defect's structures."]}}